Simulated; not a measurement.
{"title": "P₂(g) → P₂*, on GaAs(111)B-2×2", "sort": "adsorption of a growth species", "process": "epitaxy on GaAs from the vapour, or its doping, pretreatment or contamination", "equation": "P₂(g) → P₂*", "surface": "GaAs(111)B-2×2: one As trimer and one rest atom in each 2×2 unit. It is clean. In the equation, * marks a group on the surface.", "molecules": ["diphosphorus"], "series": [{"series": "adsorption of a growth species, as the reaction changes (crystal: GaAs; face: (111)B-2×2; cover: none)", "what_changes": "the reaction", "here": "P₂(g) → P₂*"}, {"series": "adsorption of a growth species, as the face changes (reaction: P₂(g) → P₂*; crystal: GaAs; cover: none)", "what_changes": "the face", "here": "(111)B-2×2"}, {"series": "adsorption of a growth species, as the crystal changes (reaction: P₂(g) → P₂*; face: (111)B-2×2; cover: none)", "what_changes": "the crystal", "here": "GaAs"}], "method": {"slab": "The slab has 6 atomic layers, and was built at the bulk's r²SCAN+rVV10 lattice constants. Its lowest two layers are held, as is the underside's ending of H on three dangling bonds in four and AsH₃ on the fourth. The top's reconstruction and cover were chosen, and weren't tested against others. For this record DFT relaxed all but the 45 held atoms of the slab's 102 (Ga₃₆As₄₈H₁₈), in a periodic cell of 13.83 by 13.83 Å at 60° (1.66 nm²) that is 27.5 Å high.", "dft": "Plane-wave PAW DFT in our DFT code, with a cutoff of 510 eV (around which the plane waves fade out), a 2×2 mesh of k-points shifted from Γ by 0.5 and 0.5 of a step, Gaussian smearing of 0.02 eV and a dipole correction. Each gas is one molecule in a box, at the same cutoff. Structures were converged on r²SCAN+rVV10's own forces, to 0.03 eV/Å unless a doubt says otherwise, by our optimiser, in which a learned potential only chooses the next point. Each energy is then a single point with a search for lower electronic states, magnetic ones included. The values in HSE06-D3(BJ), rev-vdW-DF2, RPBE and ωB97M-V are such single points on r²SCAN+rVV10's structures, and not those methods' own minima or saddles. RPBE has no dispersion term, so can put a state that dispersion binds, as it does a large adsorbed molecule, far too high.", "search": "Where a state's sites or forms were searched, that was done with the potential PET-MAD (PET-MAD-S 1.6, learned from r²SCAN without spin), with D3(BJ) added. DFT relaxed the lowest few, and its lowest is given, passing over any that were seen to have split or swapped atoms. A lower form may exist. The potential also began with the molecule inside the surface's bonds, and from the forms that like molecules took on like faces."}, "known_errors": ["This sort of step hasn't been checked against measurements. Where 17 of our saddles' energies from the gas were set against experiments, mostly for small molecules on silicon and metals, r²SCAN+rVV10 was off by 0.38 eV on average (70% of their mean size), and too low in 16. On the same structures the error was 0.30 eV (55%) in rev-vdW-DF2, 0.28 eV (51%) in RPBE.", "On our structures, mostly of non-metals, VASP's single points repeated 133 of r²SCAN+rVV10's barriers to 0.008 eV on average (1% of their mean size), and 159 reaction energies to 0.012 eV (1%). A finer k-mesh moved such values by under 0.01 eV on average (under 1%), and by 0.17 eV at most.", "Energies are electronic ones, extrapolated to no smearing, with no zero-point, thermal or entropy terms and no spin–orbit coupling. They hold for this slab and coverage, and the slab's size wasn't varied for this case."], "doubts": ["Some of these results are doubtful; see the notes after them."], "values": [{"quantity": "adsorption energy", "definition": "The energy with the molecule in the lowest place that was found, less that of the surface and the molecule apart, so it's negative where it binds. No path from the gas was calculated.", "eV": {"r²SCAN+rVV10": -1.43, "HSE06-D3(BJ)": -1.75, "rev-vdW-DF2": -1.25, "RPBE": -0.68, "ωB97M-V": -1.15}, "agreement": "The slab's 4 methods with dispersion agree on the sign, and span 0.60 eV, or 42% of r²SCAN+rVV10's value. RPBE, without dispersion, has the same sign as r²SCAN+rVV10."}], "states": {"about": "All of these are r²SCAN+rVV10's, unless a key names another method. An atom's number is its place in the cell, and a bonded neighbour is any atom within about 1.3 times the sum of the covalent radii, which at a saddle can be a mere contact. Bader's charges are left out where their basins were doubtful, and on a slab with covalent bonds between like atoms, where their signs can mislead. Löwdin's are on another scale, and are too positive by the electrons that their orbitals miss, as their mean shows. A slab's gap and edges are those of the whole thin slab at its k-points, surface states and underside included, so they aren't the material's own. Those points omit Γ, so they can overstate even the slab's gap, and serve only to compare states. Where a molecule has no bound empty level, its LUMO is a state of its box. The dipole is the whole cell's, and is positive where its positive end is on top.", "each": [{"state": "the surface", "formula": "Ga₃₆As₄₈H₁₈", "forms_relaxed_by_dft": 1, "loewdin_charges_e": {"mean of all atoms": 0.03}, "gap_eV": {"r²SCAN+rVV10": 1.77, "HSE06-D3(BJ)": 2.15}, "band_edges_from_the_vacuum_eV": {"r²SCAN+rVV10": {"highest_filled": -5.31, "lowest_empty": -3.54}, "HSE06-D3(BJ)": {"highest_filled": -5.48, "lowest_empty": -3.33}}, "dipole_e_Å": -1.54}, {"state": "P₂ in the gas", "formula": "P₂", "bonded_neighbours_Å": {"P1": "P2 1.89", "P2": "P1 1.89"}, "loewdin_charges_e": {"P1": 0.09, "P2": 0.09, "mean of all atoms": 0.09}, "homo_lumo_gap_eV": {"r²SCAN+rVV10": 4.07, "HSE06-D3(BJ)": 4.73}}, {"state": "P₂ on the surface", "formula": "Ga₃₆As₄₈P₂H₁₈", "forms_relaxed_by_dft": 8, "bonded_neighbours_Å": {"P103": "P104 2.18, As98 2.30, As6 2.30", "P104": "P103 2.18, As97 2.38, As98 2.43"}, "loewdin_charges_e": {"P103": 0.07, "P104": 0.04, "mean of all atoms": 0.03}, "gap_eV": {"r²SCAN+rVV10": 1.77, "HSE06-D3(BJ)": 2.15}, "band_edges_from_the_vacuum_eV": {"r²SCAN+rVV10": {"highest_filled": -5.38, "lowest_empty": -3.62}, "HSE06-D3(BJ)": {"highest_filled": -5.56, "lowest_empty": -3.41}}, "dipole_e_Å": -1.62, "positions_Å": "As6 11.52 3.99 16.12; As97 7.95 2.76 18.56; As98 10.14 5.19 19.60; P103 11.65 3.92 18.42; P104 10.15 2.76 19.48"}]}, "notes_on_the_results": {"doubts": ["With the molecule on it, the slab's own As6–As98 and As97–As98 parted, so the adsorption energy includes that opening."]}, "run_times": ["relaxations with the learned potential PET-MAD and D3(BJ), 3 runs (104 atoms): 48 to 252 s each on 8 vCPUs (AMD EPYC, Intel Xeon).", "r²SCAN+rVV10 relaxation in our DFT code, with the learned potential PET-MAD choosing the steps, 9 runs (102 to 104 atoms): 178 to 534 s each on 16 vCPUs (AMD EPYC, Intel Xeon).", "r²SCAN+rVV10 single point in our DFT code, with a search for lower electronic states, 9 runs (102 to 104 atoms): 242 to 1,537 s each on 16 vCPUs (AMD EPYC, Intel Xeon).", "rev-vdW-DF2 single point in our DFT code, with a search for lower electronic states, 2 runs (102 to 104 atoms): 139 to 296 s each on 16 vCPUs (AMD EPYC, Intel Xeon).", "RPBE single point in our DFT code, with a search for lower electronic states, 2 runs (102 to 104 atoms): 167 to 253 s each on 16 vCPUs (Intel Xeon).", "HSE06-D3(BJ) single point in our DFT code, with a search for lower electronic states (102 atoms): 1,601 s on 32 vCPUs (Intel Xeon).", "ωB97M-V single point in our DFT code, with a search for lower electronic states (102 atoms): 4,064 s on 32 vCPUs (Intel Xeon).", "r²SCAN+rVV10 relaxation of a molecule in our DFT code, with the learned potential PET-MAD choosing the steps (2 atoms): 28 s on 8 vCPUs (AMD EPYC).", "r²SCAN+rVV10 single point of a molecule in our DFT code, with a search for lower electronic states (2 atoms): 30 s on 8 vCPUs (AMD EPYC).", "rev-vdW-DF2 single point of a molecule in our DFT code, with a search for lower electronic states (2 atoms): 19 s on 8 vCPUs (AMD EPYC).", "RPBE single point of a molecule in our DFT code, with a search for lower electronic states (2 atoms): 9 s on 8 vCPUs (AMD EPYC).", "HSE06-D3(BJ) single point of a molecule in our DFT code, with a search for lower electronic states (2 atoms): 15 s on 8 vCPUs (AMD EPYC).", "ωB97M-V single point of a molecule in our DFT code, with a search for lower electronic states (2 atoms): 36 s on 8 vCPUs (AMD EPYC).", "HSE06-D3(BJ) single point in our DFT code, with a search for lower electronic states (104 atoms): 36 s on one H100.", "ωB97M-V single point in our DFT code, with a search for lower electronic states (104 atoms): 106 s on one H100."]}